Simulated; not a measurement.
{"series": "CH2CN* → CH2* + CN*, on the clean faces of conductors", "what_changes": "the face", "about": "These values are gathered from the members' own records, and the series may have further members that aren't given here. A pair of members is compared in the methods that have both. The methods disagree on it if two put it in opposite orders, each by more than any stated margin, and it's otherwise too close to tell if one is within that margin. Signs are counted likewise. A percentage is null where the mean size is within the margin. Agreement between methods doesn't show that they're right.", "quantities": [{"quantity": "the reaction's energy, in eV", "methods_and_checks": ["Plane-wave PAW DFT. rev-vdW-DF2 made the structures and vibrations, from starts that learned potentials proposed, and r²SCAN+rVV10, optB88-vdW and RPBE are single points on those structures. optB88-vdW is close kin to rev-vdW-DF2, so their agreement shows little, and RPBE has no dispersion, so it binds large fragments too weakly. A star marks what is adsorbed. Each fragment is alone in its cell on a clean face, where a film that grows is crowded and rough. Energies are electronic, with no zero-point energy unless they say so. Against 9 binding energies of H, O and small molecules on Ru, Rh and Ir, derived from measurements, the mean absolute error was 0.33 eV (29% of the mean size) in rev-vdW-DF2, 0.49 (43%) in r²SCAN+rVV10, 0.33 (29%) in optB88-vdW and 0.29 (25%) in RPBE. In rev-vdW-DF2, all of them were too strong. RPBE's error is mostly that of NH₃ and two alkanes, which it binds too weakly or not at all. In rev-vdW-DF2, 7 differences between them of over 0.2 eV (0.61 on average) were 25% off, and 100% had the right sign. So rev-vdW-DF2 missed our pass mark (0.2 eV and 25%, with differences under 50% off and 85% right in sign). Trends between faces are barely tested. No measured case had a halogen, a precursor or a large ligand, or was on Mo or a compound."], "members": [{"member": "CoAl(110)", "rev-vdW-DF2": 0.05, "r²SCAN+rVV10": -0.21, "optB88-vdW": 0.16, "RPBE": 0.1}, {"member": "CoSi(100)", "rev-vdW-DF2": 0.32, "r²SCAN+rVV10": 0.18, "optB88-vdW": 0.33, "RPBE": 0.3}, {"member": "HfN(100)", "rev-vdW-DF2": 0.77, "r²SCAN+rVV10": 0.5, "optB88-vdW": 0.63, "RPBE": 0.73}, {"member": "IrSi(011)", "rev-vdW-DF2": 0.51, "r²SCAN+rVV10": 0.5, "optB88-vdW": 0.57, "RPBE": 0.71}, {"member": "NiSi(111)", "rev-vdW-DF2": 0.36, "r²SCAN+rVV10": 0.27, "optB88-vdW": 0.36, "RPBE": 0.4}, {"member": "NiSi₂(111)", "rev-vdW-DF2": 0.68, "r²SCAN+rVV10": 0.68, "optB88-vdW": 0.61, "RPBE": 0.58}, {"member": "TaSi₂(10-12)", "note": "CH2* moves an atom of the slab by 0.92 Å, so it doesn't simply lie on the face as that was cut. CN* moves an atom of the slab by 1.36 Å, so it doesn't simply lie on the face as that was cut.", "rev-vdW-DF2": 0.05, "r²SCAN+rVV10": -0.07, "optB88-vdW": -0.06, "RPBE": 0.18}, {"member": "δ-Ni₂Si(100)", "rev-vdW-DF2": 0.38, "r²SCAN+rVV10": 0.28, "optB88-vdW": 0.4, "RPBE": 0.47}], "agreement": {"margin": 0.05, "all methods but RPBE": {"on_each_member's_sign": {"agree": 6, "disagree": 1, "too_close_to_tell": 1}, "on_each_pair's_order": {"agree": 22, "disagree": 2, "too_close_to_tell": 4}}, "all methods": {"on_each_member's_sign": {"agree": 6, "disagree": 2}, "on_each_pair's_order": {"agree": 22, "disagree": 3, "too_close_to_tell": 3}}, "r²SCAN+rVV10 against rev-vdW-DF2": {"on_each_member's_sign": {"agree": 6, "disagree": 0, "too_close_to_tell": 2}, "on_each_pair's_order": {"agree": 23, "disagree": 1, "too_close_to_tell": 4}, "mean_difference": -0.124, "mean_absolute_difference_as_percent_of_the_mean_size": 31.7, "mean_absolute_difference_in_changes_between_members_as_percent_of_their_mean_size": 37.7}, "optB88-vdW against rev-vdW-DF2": {"on_each_member's_sign": {"agree": 6, "disagree": 0, "too_close_to_tell": 2}, "on_each_pair's_order": {"agree": 23, "disagree": 0, "too_close_to_tell": 5}, "mean_difference": -0.015, "mean_absolute_difference_as_percent_of_the_mean_size": 16.7, "mean_absolute_difference_in_changes_between_members_as_percent_of_their_mean_size": 32.8}, "RPBE against rev-vdW-DF2": {"on_each_member's_sign": {"agree": 6, "disagree": 0, "too_close_to_tell": 2}, "on_each_pair's_order": {"agree": 23, "disagree": 1, "too_close_to_tell": 4}, "mean_difference": 0.0437, "mean_absolute_difference_as_percent_of_the_mean_size": 21.5, "mean_absolute_difference_in_changes_between_members_as_percent_of_their_mean_size": 37.5}}}, {"quantity": "the barrier, as the rise from the reactants to the highest of them, the top and the products, in eV", "methods_and_checks": ["Plane-wave PAW DFT. rev-vdW-DF2 made the structures and vibrations, from starts that learned potentials proposed, and r²SCAN+rVV10, optB88-vdW and RPBE are single points on those structures. optB88-vdW is close kin to rev-vdW-DF2, so their agreement shows little, and RPBE has no dispersion, so it binds large fragments too weakly. A star marks what is adsorbed. Each fragment is alone in its cell on a clean face, where a film that grows is crowded and rough. Energies are electronic, with no zero-point energy unless they say so. Against 15 barriers of small molecules on Ru, Rh, Ir and NiAl, derived from measurements (three are those of functionals that match molecular beams, one of them RPBE), the mean absolute error was 0.41 eV (46% of the mean size) in rev-vdW-DF2, 0.50 (55%) in r²SCAN+rVV10, 0.35 (39%) in optB88-vdW and 0.16 (18%) in RPBE. On average rev-vdW-DF2 put the 7 from the gas 0.56 eV (77%) too low, the 5 splittings on the surface 0.29 eV (31%) too low and the 3 recombinations 0.28 eV (22%) too high. In rev-vdW-DF2, 29 differences between them of over 0.2 eV (0.87 on average) were 58% off, and 86% had the right sign. So rev-vdW-DF2 missed our pass mark (0.2 eV and 25%, with differences under 50% off and 85% right in sign). RPBE met it. Trends between faces are barely tested. No measured case had a halogen, a precursor or a large ligand, or was on Mo or a silicide."], "members": [{"member": "CoAl(110)", "note": "The top has a moment, but r²SCAN+rVV10 would make the whole slab a magnet. So that method ran without spin, and its energy includes rev-vdW-DF2's change with spin, of -0.00 eV.", "rev-vdW-DF2": 1.08, "r²SCAN+rVV10": 1.01, "optB88-vdW": 1.15, "RPBE": 1.05}, {"member": "CoSi(100)", "rev-vdW-DF2": 0.95, "r²SCAN+rVV10": 0.83, "optB88-vdW": 1.01, "RPBE": 0.95}, {"member": "HfN(100)", "rev-vdW-DF2": 1.57, "r²SCAN+rVV10": 1.45, "optB88-vdW": 1.5, "RPBE": 1.64}, {"member": "IrSi(011)", "rev-vdW-DF2": 1.43, "r²SCAN+rVV10": 1.59, "optB88-vdW": 1.47, "RPBE": 1.66}, {"member": "NiSi(111)", "rev-vdW-DF2": 1.98, "r²SCAN+rVV10": 2.01, "optB88-vdW": 2.0, "RPBE": 2.02}, {"member": "NiSi₂(111)", "rev-vdW-DF2": 1.65, "r²SCAN+rVV10": 1.74, "optB88-vdW": 1.66, "RPBE": 1.85}, {"member": "TaSi₂(10-12)", "note": "CH2* moves an atom of the slab by 0.92 Å, so it doesn't simply lie on the face as that was cut. CN* moves an atom of the slab by 1.36 Å, so it doesn't simply lie on the face as that was cut. The top moves an atom of the slab by 1.29 Å, so it doesn't simply lie on the face as that was cut.", "rev-vdW-DF2": 0.45, "r²SCAN+rVV10": 0.33, "optB88-vdW": 0.39, "RPBE": 0.54}, {"member": "δ-Ni₂Si(100)", "rev-vdW-DF2": 1.04, "r²SCAN+rVV10": 1.0, "optB88-vdW": 1.13, "RPBE": 1.21}], "agreement": {"margin": 0.05, "all methods but RPBE": {"on_each_member's_sign": {"agree": 8, "disagree": 0}, "on_each_pair's_order": {"agree": 26, "disagree": 1, "too_close_to_tell": 1}}, "all methods": {"on_each_member's_sign": {"agree": 8, "disagree": 0}, "on_each_pair's_order": {"agree": 26, "disagree": 1, "too_close_to_tell": 1}}, "r²SCAN+rVV10 against rev-vdW-DF2": {"on_each_member's_sign": {"agree": 8, "disagree": 0}, "on_each_pair's_order": {"agree": 26, "disagree": 1, "too_close_to_tell": 1}, "mean_difference": -0.0238, "mean_absolute_difference_as_percent_of_the_mean_size": 7.4, "mean_absolute_difference_in_changes_between_members_as_percent_of_their_mean_size": 21.6}, "optB88-vdW against rev-vdW-DF2": {"on_each_member's_sign": {"agree": 8, "disagree": 0}, "on_each_pair's_order": {"agree": 26, "disagree": 0, "too_close_to_tell": 2}, "mean_difference": 0.02, "mean_absolute_difference_as_percent_of_the_mean_size": 4.1, "mean_absolute_difference_in_changes_between_members_as_percent_of_their_mean_size": 12.0}, "RPBE against rev-vdW-DF2": {"on_each_member's_sign": {"agree": 8, "disagree": 0}, "on_each_pair's_order": {"agree": 26, "disagree": 0, "too_close_to_tell": 2}, "mean_difference": 0.0963, "mean_absolute_difference_as_percent_of_the_mean_size": 8.2, "mean_absolute_difference_in_changes_between_members_as_percent_of_their_mean_size": 20.0}}}]}